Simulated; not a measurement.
{"formula": "ZrSnS3", "space_group": "Pnma", "property": "the optical frequencies, with the atoms that move in each", "method": {"name": "lattice dynamics at Γ, starting from the crystal as relaxed in PBEsol", "program": "our DFT code", "run_in": "PBEsol", "as_run": ["Our DFT code calculated the vibrations at Γ by perturbation theory in PBEsol, for the relaxed crystal."], "in_general": "The harmonic frequencies at the zone centre of the primitive cell are calculated in the ground state's own method and magnetic order, for a metal or an insulator. They leave out the longitudinal shift, anharmonicity and the rest of the zone, so they can't show that a crystal is stable. Against 15 or more crystals' measurements, r²SCAN's and HSE06's highest frequency was typically 2 or 3% off, more if soft. Our DFT code gives the force constants, or VASP the forces on displaced atoms, from which our own scripts take them. The scripts impose the crystal's symmetry and the acoustic sum rule, and find the modes."}, "notes": ["Our DFT code calculated the vibrations at Γ by perturbation theory in PBEsol, for the relaxed crystal."], "structure": {"cell": {"a": 9.196, "b": 3.692, "c": 13.614}, "sites": [["Zr", "4c", 0.1631, 0.25, 0.0465], ["Sn", "4c", 0.0405, 0.25, 0.6699], ["S", "4c", 0.0087, 0.25, 0.8903], ["S", "4c", 0.1677, 0.25, 0.4884], ["S", "4c", 0.2719, 0.25, 0.2168]], "relaxed_in": "PBEsol", "starting_structure": "a measured one from the Crystallography Open Database"}, "values": {"lowest_optical_vibration_at_Γ_in_cm⁻¹": 28, "highest_vibration_at_Γ_without_the_longitudinal_shift_in_cm⁻¹": 331}, "notes_on_the_results": {"notes": ["Optical vibrations at Γ in cm⁻¹, each with the element that has the largest share of its kinetic energy: 28 (43% Sn), 30 (44% Sn), 41 (88% Sn), 44 (85% Sn), 49 (81% Sn), 50 (78% Sn), 52 (80% Sn), 60 (48% Sn), 63 (64% Sn), 66 (60% Zr), 67 (43% Sn), 69 (47% Sn), 73 (57% Zr), 75 (58% Zr), 81 (78% Zr), 82 (76% Sn), 82 (81% Zr), 114 (44% Sn), 116 (44% Sn), 155 (49% Zr), 156 (59% Zr), 172 (66% S), 173 (69% S), 179 (88% S), 183 (85% S), 189 (86% S), 190 (84% S), 193 (87% S), 202 (87% S), 217 (90% S), 218 (90% S), 219 (89% S), 221 (89% S), 233 (75% S), 234 (76% S), 236 (99% S), 237 (99% S), 246 (88% S), 247 (100% S), 247 (99% S), 254 (81% S), 258 (87% S), 259 (83% S), 265 (96% S), 279 (99% S), 282 (76% S), 287 (71% S), 287 (80% S), 297 (83% S), 303 (59% S), 307 (74% S), 311 (93% S), 316 (97% S), 316 (93% S), 319 (96% S), 327 (74% S), 331 (68% S). In a polar crystal these are the transverse frequencies.", "Each element's frequency in cm⁻¹, if one of its atoms moved in every primitive cell, all in step, with the other atoms held, as a root mean square over sites and directions: Zr 167, Sn 104 and S 237. That leaves out the forces between an atom and its own copies, the nearest 3.7 Å away, so an atom that moved alone could be far faster. The root mean square of all the frequencies at Γ, with the three acoustic ones as zero, is 204 cm⁻¹."]}, "run_times": {"this_calculation": ["Our DFT code, PBEsol DFPT Γ-point phonons with their ground state, 2 runs (20 atoms): 67 s (84 k-points) and 3.6 min (360 k-points) on 16 vCPUs (AMD EPYC)."]}}